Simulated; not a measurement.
{"formula": "Ti5Ga4", "space_group": "P6_3/mcm", "property": "plasma frequency and Fermi velocity", "method": {"name": "r²SCAN", "program": "The DFT code and BoltzTraP2 26.3.1", "known_error": "In our tests on 28 metals, its plasma frequencies missed the measured ones by 13% in the median and were mostly too high, most of all in the magnets Fe and FeSn, at 1.7 and 2.6 times the measured."}, "notes": ["BoltzTraP2 interpolated the bands from 2700 irreducible k-points. The sums over the Fermi surface are at 300 K, without spin–orbit coupling. The plasma frequency is Drude's, unscreened. All electrons are taken to have one mean free path λ, which isn't calculated. Correlations that make electrons heavier are left out.", "These are the figures of the magnetic order that is given, and can change much with that order.", "The remaining notes are on the crystal's structure and ground state.", "r²SCAN can give a metal moments that are too large, or that the real one lacks, and can choose the wrong order."], "caution": "The crystal's structure or ground state is in some doubt; see the notes after the results.", "values": {"plasma_frequency_eV": 2.45, "rms_fermi_velocity_1e5_m_per_s": 2.1, "resistivity_times_mean_free_path_1e-16_ohm_m2": 18.7, "lowest_plasma_frequency_eV": 1.75, "highest_plasma_frequency_eV": 3.46, "resistivity_times_mean_free_path_along_best_axis_1e-16_ohm_m2": 10.1, "resistivity_times_mean_free_path_along_worst_axis_1e-16_ohm_m2": 32.9, "spin_polarisation_of_current_percent": -3}, "structure": {"cell": {"a": 7.831, "c": 5.423}, "sites": [["Ti", "4d", "1/3", "2/3", 0], ["Ti", "6g", 0.2807, 0, 0.25], ["Ga", "2b", 0, 0, 0], ["Ga", "6g", 0.6196, 0, 0.25]], "relaxed_in": "r²SCAN", "starting_structure": "a measured one from the Crystallography Open Database"}, "ground_state": {"method": "r²SCAN", "program": "dft", "energy_above_hull_meV_per_atom": 18, "magnetic_order": "ferromagnetic", "kind_of_order_is_decided_in_this_method": false}, "notes_on_the_results": {"notes": ["The plasma frequency is 1.75 eV in the ab plane and 3.46 along c, with a root mean square of 2.45.", "The resistivity times λ is 32.9 × 10⁻¹⁶ Ω m² in the ab plane and 10.1 along c, with a harmonic mean of 18.7.", "The mean plasma frequency is 1.71 eV for the majority spin and 1.76 eV for the minority spin, which add in squares. In these sums the two spins have 0.44 and 0.40 states per eV and atom, with root-mean-square velocities of 2.02 and 2.17 × 10⁵ m/s. With one relaxation time, the current's spin polarisation is 3%, in favour of the minority spin.", "The remaining notes are on the crystal's structure and ground state.", "The magnetic order is undecided, since the lowest states are too close to rank with confidence."]}, "run_times": {"this_property": ["r²SCAN single point with band energies, 16 runs (18 atoms, 480 k-points, spin-polarised): from 26 s (bands at 35 k-points) to 1.8 min (bands at 540 k-points) on 16 vCPUs (AMD EPYC), summing to 20 min.", "BoltzTraP2, band interpolation and Boltzmann transport, 6 runs (18 atoms): from 4 s (21 bands, 35 irreducible k-points) to 77 s (23 bands, 2,700 irreducible k-points) on 4 vCPUs, summing to 1.9 min.", "Together these used 5.3 vCPU-hours."]}}